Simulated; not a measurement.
{"formula": "SrPtAuIn", "space_group": "R3m", "property": "optical response and colour of a metal", "method": {"name": "r²SCAN", "program": "dft", "known_error": "In our tests on 21 metals, its reflectance near 633 nm missed the measured one by 4 percentage points in the median, but by 19 to 28 in copper, TiN and AuAl₂, and in an earlier test by 38 in VN."}, "notes": ["The spectrum is that of independent particles, without local fields or spin–orbit coupling. The free electrons' damping isn't calculated, but taken as 0.1 eV. The transitions between bands are smeared by 0.1 eV, and their lifetimes, which would smooth peaks and dips, are left out.", "A reflectance is a flat surface's at normal incidence, and the colour is that of its mirror reflection in daylight. They and ε are means over polarisations. The film is free-standing and has that mean ε, and the sunlight is AM1.5G. The sphere is far smaller than the wavelength, and a value for a range is a mean over photon energy.", "r²SCAN puts the filled d bands of Au too high, so any transitions from them begin too low, in a true metal by some tenths of an eV.", "The lowest plasmon is taken as the first energy at which ε₁ rises through zero with an ε₂ under 2, or under 5 if that zero is sharp. The strongest peak of energy loss can lie far higher. Over 8 eV ε₁ often grazes zero, so the plasmon can be many eV wide, and another zero could have counted. Its energy hasn't been tested against measurement."], "values": {"unscreened_plasma_energy_of_free_electrons_eV": 5.7, "least_unscreened_plasma_energy_over_polarisations_eV": 3.34, "polarisation_of_plasmon_and_onset": "across c", "lowest_plasmon_eV": 10.15, "interband_onset_eV": null, "reflectance_percent": {"450 nm": 45, "550 nm": 55, "633 nm": 62, "650 nm": 63}, "permittivity_at_633_nm": {"ε1": -7.9, "ε2": 7.5}, "interband_ε2": {"0.5 eV": 84, "0.75 eV": 29, "1 eV": 17, "1.25 eV": 14, "1.5 eV": 12, "2 eV": 6.8, "3 eV": 6.2, "5 eV": 4.4}, "plasmonic_quality_−ε1/ε2_at_633_nm": 1.1, "colour_CIELAB": {"L*": 79, "a*": 3, "b*": 11, "C*": 11}, "sunlight_absorbed_by_an_opaque_piece_percent": 36, "daylight_through_a_10_nm_film_percent": 51, "width_of_hyperbolic_range_eV": 0.0, "absorption_of_a_small_sphere_in_water_um2_per_um3": {"400 to 700 nm": 30, "700 to 1350 nm": 5.9}, "mean_interband_ε2_from_800_to_2500_nm": 26}, "structure": {"cell": {"a": 4.675, "c": 15.621}, "sites": [["Sr", "3a", 0, 0, 0], ["Pt", "3a", 0, 0, 0.1995], ["Au", "3a", 0, 0, 0.7942], ["In", "3a", 0, 0, 0.5152]], "relaxed_in": "r²SCAN", "starting_structure": "a calculated one from the Alexandria database"}, "ground_state": {"method": "r²SCAN", "program": "dft", "energy_above_hull_meV_per_atom": 85, "magnetic_order": "none"}, "notes_on_the_results": {"notes": ["The free electrons' plasma energy is 5.70 eV (6.6 across c and 3.3 along c). The plasmon is given for light polarised across c, where the crystal conducts best. With the transitions between bands, the lowest plasmon lies at 10.15 eV, where that polarisation's ε₁ rises through zero and ε₂, with the free electrons' part, is 1.4.", "Up to 8 eV, the mean ε₂ of the transitions between bands has a local peak of 86 at 0.5 eV. For light polarised across c, the ε₂ of the transitions between bands is already over 1 at 0.3 eV, the lowest energy that is looked at, so no onset is given. A clear window, in which it stays under 1 just above the plasmon, is looked for only where the plasmon lies under 5 eV.", "At 633 nm, by axis, ε is −13 + 7.6i across c and 1.3 + 7.3i along c. Depending on the polarisation, it reflects 77% across c and 34% along c, a contrast of 43 points.", "The absorption of a small sphere of it in water has no strong, clear peak between 0.5 and 5 eV, but rises to 83 μm² per μm³ by 5 eV. The sphere's plasmon needs ε₁ near −3.5 and a small ε₂.", "From 1.69 eV to 8 eV, the highest that is looked at, ε₁ is negative for one polarisation and positive for another, and that is the widest of several such stretches. But to count as hyperbolic it has to be larger in size than ε₂ in both, and no such range is 0.05 eV wide. Within that stretch it comes nearest at 2.48 eV, where ε is −5.7 + 6.3i across c and 3.5 + 6.3i along c."]}, "run_times": {"this_property": ["r²SCAN single point with independent-particle optics (4 atoms, 675 k-points, 69 bands, k·p interpolation between the k-points): 37 s on 4 vCPUs (AMD EPYC)."]}}